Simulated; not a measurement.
{"film": "amorphous In–Zn oxide (In:Zn = 1:1)", "defect": "an oxygen vacancy", "method": "Plane-wave PAW DFT in VASP 6.6.1, with the potentials In_d, Ga_d_GW, Zn, O and H, at 450 eV, in a periodic amorphous cell of about 72 metal atoms, made self-consistent at the one k-point (¼, ¼, ¼). Each run begins with a rough one in PBEsol, which in a charged cell gives a BRMIX warning, as it starts from neutral atoms. Every run is a single point at a structure that r²SCAN relaxed in our DFT code, in a cell that a learned potential had quenched. A defect's structure is a minimum from a search about one site. It needn't be the lowest there, nor its charge the stable one. The cell has one defect for about 100 O, and a uniform background cancels any charge. Its O are matched to the perfect film's by the least movement, which also names any vacant site, and a distance from the defect is from the nearest of that site and its H. The O K edge is the absorption of X-rays by one O's 1s electron, in the dipole approximation, as the mean of three polarisations. The cell is made self-consistent, without spin, with a whole 1s electron or half of one taken from that O and from the cell, in the meta-GGA r²SCAN or LAK. With that density held, the empty levels are found at four special k-points. A line's energy is its level, plus the cost in total energy of the whole hole in the same functional, plus one constant for each method, which puts crystalline ZnO's highest peak at 537.6 eV, the median of seven published spectra, which span 1.1 eV. Lines are Gaussians, 1 eV wide at half height, and there are no vibrations or excitations of a second electron. Everything is for 528 to 548 eV. The edge is where the cross-section first reaches 0.25 Mb, the mean energy is weighted by it, and a peak is a maximum that stands out by 3% of the highest. An initial-state shift is the depth of r²SCAN's 1s level with no hole, less the mean in the perfect cell. For that, the levels of the half of the atoms that lie furthest from the defect are aligned with the perfect cell's. The O is the hydroxyl's, or at a vacancy the one within 4 Å whose level the vacancy changes most, up or down. It's compared with the O at the same site of the perfect film. A film's spectrum would be the mean over all its O. The initial-state shifts aren't corrected for the charged defect's periodic images or background. In, Ga and Zn count as bonded to O within 2.65, 2.35 and 2.5 Å, and to H within 2.45, 2.2 and 2.25, and H to O within 1.3.", "film's_making": "The film is modelled by 7 cubic, periodic and stoichiometric cells of 162 atoms, with no surface and no hydrogen of their own. A learned potential cooled each from a melt, at 10 K/ps from 1,900 to 700 K, at no pressure. 5 more of this film's cells were dropped for beginning to crystallise. r²SCAN relaxed the cells to zero pressure, though a cube keeps a shear stress of about 1 GPa, and aged them: it put a vacancy (neutral, and +2) or a proton at each O, or a hydride beside each metal atom, relaxed, undid that and relaxed again, and kept any form that was over 0.04 eV lower with no O–O or metal–metal bond. A wider search can still find lower ones. A sputtered or ALD film isn't made so, and its structure may differ.", "known_errors": "At three sites in r²SCAN with a whole hole, a 3×3×3 mesh in place of the four k-points changed the cross-section by 1% on average, and moved the edge and peaks by at most 0.1 eV, though a faint peak can come or go. No larger cell was tried, and no second code has repeated a spectrum.", "lab_check": "Six measured peaks of crystalline β-Ga₂O₃, In₂O₃ and Mg(OH)₂ were compared with our nearest ones. On the scale that we had fixed beforehand, from the highest peaks of ZnO and MgO, r²SCAN's with a whole hole were 1.0 eV off on average, or 30% of the peaks' spacing, which misses our bar of 15%. That matched different peaks of MgO, so after seeing the spectra we set the scale here on ZnO alone. On it the miss is 0.5 eV (15%) with a whole hole in either functional, which is no fresh test. Half a hole does as well on the oxides, but gives no separate first peak in the hydroxide. The heights weren't checked, and we found no measured spectrum of a film like these or of a defect.", "series": "O K edges: oxygen vacancies in amorphous In–Zn oxide (In:Zn = 1:1)", "cell": {"name": "cell 5, site 105", "atoms_with_no_defect": "In36 Zn36 O90", "side_Å": 12.79, "film's_density_g/cm³": 6.32}, "charge": "+2", "metals_about_the_vacant_site_in_the_perfect_film": "InZn2", "atoms_within_4_Å_of_the_defect_or_described_below,_by_their_numbers_in_this_cell,_xyz_in_Å": "the vacant site: 0.00 0.00 0.00; Zn 54: 0.50 1.93 0.05; O 146: -0.81 1.19 -1.39; O 92: 0.58 0.87 1.79; Zn 69: -1.49 -0.54 -1.39; In 20: -0.49 -1.03 1.85; O 107: -1.45 -2.38 -1.11; O 128: 1.91 -2.22 -0.83; O 80: -3.13 -0.50 -0.02; Zn 48: 3.23 -0.96 -0.41; O 157: 0.82 -2.57 2.14; O 129: -0.69 3.49 0.00; O 118: 2.10 2.74 -0.85; Zn 39: -2.27 2.63 -0.77; Zn 61: -0.20 1.57 -3.22; O 115: 3.45 0.45 0.90; O 79: -2.00 -2.60 1.85; Zn 45: 1.91 -3.24 0.75; O 142: -1.07 -0.37 3.68", "O": "atom 92", "is": "the most changed O within 4 Å", "neighbours_(and_how_many_O_each_metal_has)": "Zn at 2.03 Å (4 O), In at 2.18 Å (4 O), In at 2.42 Å (5 O), In at 2.42 Å (6 O)", "from_the_defect_Å": 2.07, "in_the_perfect_film": "Zn at 2.03 Å (4 O), In at 2.12 Å (6 O), In at 2.12 Å (5 O), In at 2.54 Å (5 O)", "moved_from_there_Å": 0.65, "initial-state_shift_in_r²SCAN_eV": 0.56, "of_which_the_change_from_the_perfect_film_eV": 0.91, "absorption_in_the_perfect_film": {"cross-section_in_Mb_at_every_0.5_eV_from_528_eV": {"r²SCAN, whole hole": "0.00 0.00 0.00 0.00 0.02 0.05 0.13 0.30 0.55 0.78 0.90 0.94 0.87 0.73 0.66 0.59 0.50 0.49 0.63 0.78 0.80 0.76 0.70 0.58 0.48 0.43 0.40 0.39 0.43 0.43 0.39 0.35 0.35 0.35 0.34 0.35 0.40 0.42 0.43 0.43 0.43", "r²SCAN, half a hole": "0.00 0.00 0.01 0.02 0.05 0.11 0.22 0.38 0.58 0.75 0.88 0.98 0.93 0.88 0.81 0.68 0.58 0.63 0.79 0.87 0.90 0.94 0.88 0.74 0.63 0.55 0.49 0.52 0.55 0.51 0.45 0.42 0.43 0.40 0.40 0.43 0.45 0.45 0.47 0.49 0.49", "LAK, whole hole": "0.00 0.00 0.00 0.01 0.02 0.06 0.15 0.33 0.57 0.78 0.90 0.97 0.86 0.70 0.62 0.54 0.47 0.47 0.63 0.76 0.75 0.71 0.65 0.54 0.46 0.42 0.39 0.38 0.42 0.42 0.38 0.35 0.35 0.35 0.34 0.36 0.40 0.42 0.42 0.42 0.42"}, "peaks_in_eV_(and_Mb)": {"r²SCAN, whole hole": "533.5 (0.94), 537.8 (0.80), 542.3 (0.44)", "r²SCAN, half a hole": "533.5 (0.98), 538.5 (0.94), 541.9 (0.55)", "LAK, whole hole": "533.5 (0.97), 537.6 (0.77), 542.2 (0.43)"}, "edge_eV": {"r²SCAN, whole hole": 531.37, "r²SCAN, half a hole": 531.12, "LAK, whole hole": 531.29}, "mean_energy_eV": {"r²SCAN, whole hole": 538.46, "r²SCAN, half a hole": 538.53, "LAK, whole hole": 538.43}}, "absorption_with_the_defect": {"cross-section_in_Mb_at_every_0.5_eV_from_528_eV": {"r²SCAN, whole hole": "0.00 0.00 0.00 0.03 0.17 0.34 0.48 0.62 0.65 0.79 0.87 0.77 0.71 0.68 0.61 0.62 0.61 0.56 0.52 0.54 0.63 0.65 0.60 0.53 0.49 0.48 0.46 0.39 0.33 0.30 0.30 0.30 0.29 0.27 0.27 0.29 0.32 0.35 0.36 0.37 0.39", "r²SCAN, half a hole": "0.00 0.00 0.01 0.07 0.25 0.47 0.65 0.72 0.84 0.92 0.84 0.83 0.86 0.81 0.77 0.74 0.72 0.71 0.67 0.71 0.75 0.77 0.73 0.69 0.66 0.63 0.53 0.43 0.38 0.37 0.37 0.36 0.32 0.30 0.31 0.34 0.37 0.38 0.37 0.39 0.43", "LAK, whole hole": "0.00 0.00 0.01 0.07 0.23 0.34 0.47 0.62 0.66 0.83 0.87 0.76 0.72 0.66 0.57 0.58 0.57 0.53 0.49 0.53 0.61 0.64 0.59 0.52 0.47 0.45 0.43 0.38 0.32 0.29 0.29 0.30 0.29 0.28 0.27 0.29 0.33 0.35 0.35 0.36 0.38"}, "peaks_in_eV_(and_Mb)": {"r²SCAN, whole hole": "532.9 (0.87), 538.3 (0.66)", "r²SCAN, half a hole": "532.4 (0.93), 534.0 (0.86), 538.4 (0.77)", "LAK, whole hole": "532.8 (0.88), 538.4 (0.64)"}, "edge_eV": {"r²SCAN, whole hole": 530.22, "r²SCAN, half a hole": 530.0, "LAK, whole hole": 530.06}, "mean_energy_eV": {"r²SCAN, whole hole": 537.74, "r²SCAN, half a hole": 537.62, "LAK, whole hole": 537.67}}, "change_from_the_perfect_film_eV": {"edge": {"r²SCAN, whole hole": -1.15, "r²SCAN, half a hole": -1.11, "LAK, whole hole": -1.24}, "mean energy": {"r²SCAN, whole hole": -0.72, "r²SCAN, half a hole": -0.91, "LAK, whole hole": -0.76}}, "run_times": ["r²SCAN ground state, with core levels and field gradients, in VASP, 2 runs (161 to 162 atoms): 733 to 1,143 s each on 16 vCPUs (AMD EPYC).", "r²SCAN single point with a core hole, and its absorption at that density, in VASP, 2 runs (161 to 162 atoms): 1,989 to 2,115 s each on 16 vCPUs (AMD EPYC, Intel Xeon).", "r²SCAN single point with half a core hole, and its absorption at that density, in VASP, 2 runs (161 to 162 atoms): 1,182 to 1,458 s each on 16 vCPUs (AMD EPYC).", "LAK single point with a core hole, and its absorption at that density, in VASP, 2 runs (161 to 162 atoms): 1,364 to 2,962 s each on 16 vCPUs (AMD EPYC, Intel Xeon).", "LAK ground state, with core levels and field gradients, in VASP, 2 runs (161 to 162 atoms): 518 to 929 s each on 16 vCPUs (AMD EPYC)."]}